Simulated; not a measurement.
{"formula": "Y8GeSi3Se4", "space_group": "R-3m", "property": "optical response and colour of a metal", "method": {"name": "r²SCAN", "program": "dft", "known_error": "In our tests on 21 metals, its reflectance near 633 nm missed the measured one by 4 percentage points in the median, but by 19 to 28 in copper, TiN and AuAl₂, and in an earlier test by 38 in VN."}, "notes": ["The spectrum is that of independent particles, without local fields or spin–orbit coupling. The free electrons' damping isn't calculated, but taken as 0.1 eV. The transitions between bands are smeared by 0.1 eV, and their lifetimes, which would smooth peaks and dips, are left out.", "A reflectance is a flat surface's at normal incidence, and the colour is that of its mirror reflection in daylight. They and ε are means over polarisations. The film is free-standing and has that mean ε, and the sunlight is AM1.5G. The sphere is far smaller than the wavelength, and a value for a range is a mean over photon energy.", "The lowest plasmon is taken as the first energy at which ε₁ rises through zero with an ε₂ under 2, or under 5 if that zero is sharp. The strongest peak of energy loss can lie far higher. Over 8 eV ε₁ often grazes zero, so the plasmon can be many eV wide, and another zero could have counted. Its energy hasn't been tested against measurement."], "structure": {"cell": {"a": 8.237, "c": 20.402}, "sites": [["Y", "6c", 0, 0, 0.2551], ["Y", "18h", 0.1664, 0.8336, 0.5884], ["Ge", "3a", 0, 0, 0], ["Si", "9e", 0.5, 0, 0], ["Se", "3b", 0, 0, 0.5], ["Se", "9d", 0.5, 0, 0.5]], "relaxed_in": "r²SCAN", "starting_structure": "a calculated one from the Alexandria database"}, "values": {"unscreened_plasma_energy_of_free_electrons_eV": 2.06, "least_unscreened_plasma_energy_over_polarisations_eV": 1.83, "polarisation_of_plasmon_and_onset": "across c", "lowest_plasmon_eV": 15.48, "interband_onset_eV": null, "reflectance_percent": {"450 nm": 32, "550 nm": 34, "633 nm": 38, "650 nm": 38}, "permittivity_at_633_nm": {"ε1": 4.6, "ε2": 10}, "interband_ε2": {"0.5 eV": 14, "0.75 eV": 13, "1 eV": 13, "1.25 eV": 13, "1.5 eV": 13, "2 eV": 9.9, "3 eV": 8.0, "5 eV": 7.0}, "colour_CIELAB": {"L*": 65, "a*": 2, "b*": 3, "C*": 4}, "sunlight_absorbed_by_an_opaque_piece_percent": 61, "daylight_through_a_10_nm_film_percent": 43, "width_of_hyperbolic_range_eV": 0.0, "absorption_of_a_small_sphere_in_water_um2_per_um3": {"400 to 700 nm": 16, "700 to 1350 nm": 6.5}, "mean_interband_ε2_from_800_to_2500_nm": 13}, "ground_state": {"method": "r²SCAN", "program": "dft", "energy_above_hull_meV_per_atom": 25, "magnetic_order": "none"}, "notes_on_the_results": {"notes": ["The free electrons' plasma energy is 2.06 eV (2.2 across c and 1.8 along c). The plasmon is given for light polarised across c, where the crystal conducts best. That polarisation's ε₁ first rises through zero at 0.40 eV, but with an ε₂ of 25 that is too damped to count as a plasmon. The lowest zero that is sharp, or has little loss, is the plasmon at 15.48 eV.", "Up to 8 eV, the mean ε₂ of the transitions between bands has local peaks of 14 at 0.6 eV and 8.2 at 5.9 eV. For light polarised across c, the ε₂ of the transitions between bands is already over 1 at 0.3 eV, the lowest energy that is looked at, so no onset is given. A clear window, in which it stays under 1 just above the plasmon, is looked for only where the plasmon lies under 5 eV.", "The absorption of a small sphere of it in water has no strong, clear peak between 0.5 and 5 eV, but rises to 48 μm² per μm³ by 5 eV. The sphere's plasmon needs ε₁ near −3.5 and a small ε₂.", "From 5.95 eV to 7.14 eV, ε₁ is negative for one polarisation and positive for another. But to count as hyperbolic it has to be larger in size than ε₂ in both, and no such range is 0.05 eV wide. Within that stretch it comes nearest at 6.53 eV, where ε is −0.95 + 7.1i across c and 0.96 + 7.0i along c."]}, "run_times": {"this_property": ["r²SCAN single point with independent-particle optics (16 atoms, 196 k-points, 241 bands, k·p interpolation between the k-points): 4.4 min on 4 vCPUs (AMD EPYC)."]}}